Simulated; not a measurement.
{"formula": "Y2Au4Zn3Al", "space_group": "P-4m2", "property": "Mössbauer parameters", "of": {"nucleus": "197Au"}, "method": {"name": "r²SCAN", "program": "dft", "known_error": "Those of linear gold(I) were 11 to 38% too small, and those of square-planar gold(III) up to 1.9 mm/s off, most of all where the measured one is near zero."}, "notes": ["Spin–orbit coupling is left out, which can move the gradients at and beside Au. In our tests it moved some heavy elements' by next to nothing, and Bi's in Bi₂Se₃ by over half.", "The line was fitted to shifts from −1.47 to +2.45 mm/s, so one outside that range may be further off."], "caution": "Some of these results are doubtful; see the notes after them.", "structure": {"cell": {"a": 4.205, "c": 10.942}, "sites": [["Y", "2g", 0, 0.5, 0.2537], ["Au", "1a", 0, 0, 0], ["Au", "1b", 0.5, 0.5, 0], ["Au", "2g", 0, 0.5, 0.637], ["Zn", "1c", 0.5, 0.5, 0.5], ["Zn", "2g", 0, 0.5, 0.8636], ["Al", "1d", 0, 0, 0.5]], "relaxed_in": "r²SCAN", "starting_structure": "a calculated one from the Alexandria database"}, "values": {"sites": {"Au1": {"isomer_shift_mm_per_s": null, "quadrupole_splitting_mm_per_s": -0.38}, "Au2": {"isomer_shift_mm_per_s": null, "quadrupole_splitting_mm_per_s": -0.42, "Vzz_1e21_V_per_m2": -3.93, "asymmetry": 0, "Vzz_axis": "along c"}, "Au3": {"isomer_shift_mm_per_s": null, "quadrupole_splitting_mm_per_s": -0.36, "Vzz_1e21_V_per_m2": -3.39, "asymmetry": 0.08, "Vzz_axis": "at right angles to c"}}}, "ground_state": {"method": "r²SCAN", "program": "dft", "energy_above_hull_meV_per_atom": 56, "magnetic_order": "none"}, "notes_on_the_results": {"notes": ["The parameters are for atoms at rest. Velocities are for the γ ray of 77.3 keV. The splitting has the sign of eQVzz, for the ground level's tabulated quadrupole moment Q of +547 mb (Stone, IAEA, INDC(NDS)-0833, 2021). A site's number counts its element's sites in the structure's order.", "At Au1 the isomer shift comes out as +3.19 mm/s.", "At Au1, a coarser mesh of k-points changes the quadrupole splitting by 0.12 mm/s.", "So its gradient, in 10²¹ V/m², isn't given as a value: Vzz = −3.60 along c and η = 0.", "At Au2 the isomer shift comes out as +3.22 mm/s.", "At Au2, a coarser mesh of k-points changes the quadrupole splitting by 0.09 mm/s.", "At Au3 the isomer shift comes out as +5.23 mm/s.", "At Au3, a coarser mesh of k-points changes the quadrupole splitting by 0.05 mm/s.", "By Löwdin's projections in the DFT code, Au1's d orbitals hold 9.74 electrons, and dxy + dx²−y² − (dxz + dyz)/2 − dz² is +0.01, with z along the axis of Vzz; Au2's d orbitals hold 9.74 electrons, and dxy + dx²−y² − (dxz + dyz)/2 − dz² is +0.01, with z along the axis of Vzz; Au3's d orbitals hold 9.63 electrons, and dxy + dx²−y² − (dxz + dyz)/2 − dz² is +0.03, with z along the axis of Vzz. These counts move charge from anions to cations, so they compare only between sites with like neighbours, and to about 0.03 electron. A positive imbalance makes Vzz more positive, but uneven p orbitals, which aren't counted, often outweigh it.", "The isomer shift is against a source in Pt, from the density at the nucleus by a straight line that is fitted to the measured shifts of 12 sites. It misses those by nearly a fifth of their range, so the shift isn't given as a value."]}, "run_times": {"this_property": ["r²SCAN single point with electric field gradients (10 atoms, 1,960 k-points): 2.2 min on 4 vCPUs (Intel Xeon).", "r²SCAN single point with electric field gradients on a coarser k-mesh as a check (10 atoms, 968 k-points): 77 s on 4 vCPUs (Intel Xeon).", "r²SCAN single point (10 atoms, 432 k-points): 34 s on 4 vCPUs (AMD EPYC).", "Together these used 16 vCPU-minutes."]}}